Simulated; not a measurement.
{"formula": "CdS", "space_group": "P6_3mc", "property": "a dopant's or impurity's charge states, levels and formation energy", "of": {"defect": "As on Cd's site"}, "series": ["Guests on Cd's site in CdS (P6_3mc)", "As on Cd's site in different crystals"], "results": {"r²SCAN+rVV10": {"method": {"name": "r²SCAN+rVV10 supercell at one k-point, searched from several starting structures in PBEsol, corrected for its size, and set against HSE06's band edges, with the energies of the states that are stable or nearly so from a larger supercell of 96 atoms", "program": "VASP 6.6.1 for the supercells and the alignment of the band edges, and our DFT code for the host's permittivities, gap in HSE06 and competing phases, with our own scripts for the search, the relaxations and the size correction", "known_error": "As it's run here, against 16 measured levels of s and p elements on a site (12 in Si or Ge), this method was 0.09 eV off on average, or 7% of the gap (34% at worst), where guessing mid-gap is 31% off. That passed our mark. It gave no value for 2 more. The tests of the method as it's run here weren't blind: the calculation, and our rules for which values count, were refined after results on those cases had been seen, though nothing was fitted to them. Formation energies were checked only for 8 interstitial 3d metals in Si, and were 0.43 eV (16%) from measured ones on average, and mostly too low.", "formation_energies": "They are VASP's, all raised by 0.04 eV, which is our DFT code's difference from it on single points at a charge of +1, each with its own elements. That is because VASP's PAW files here are lighter."}, "values": {"host_band_gap_in_HSE06_eV": 2.23, "stable_charges": [3, 2, 1, 0], "transition_levels": [{"charges": "+3/+2", "above_valence_band_eV": 0.08, "below_conduction_band_eV": 2.15}, {"charges": "+2/+1", "above_valence_band_eV": 0.26, "below_conduction_band_eV": 1.97}, {"charges": "+1/0", "above_valence_band_eV": 1.87, "below_conduction_band_eV": 0.36}], "formation_energy_with_fermi_level_at_valence_band_top_eV": {"+3": -0.32, "+2": -0.24, "+1": 0.02, "0": 1.89, "-1": 4.33}, "formation_energy_with_fermi_level_in_mid_gap_eV": 1.13, "growth_for_these_energies": {"favours_the_defect": "most", "chemical_potentials_from_elements_at_0_K_eV": {"As": 0.0, "Cd": -1.25}, "in_equilibrium_with": ["solid As₄S₄ from the Materials Project"]}, "unpaired_electrons": {"+3": 0, "+2": 1, "+1": 0, "0": 1}, "capture_of_a_carrier": {"charge_before": 0, "captures": "hole", "zero_phonon_line_eV": 1.87, "relaxation_energy_eV": 0.92, "mean_phonon_energy_meV": 18, "huang_rhys_factor": 51.2, "classical_barrier_to_nonradiative_capture_eV": 0.25, "emission_peak_if_radiative_eV": 0.95}}, "bader_charges": {"method": "Bader's partition of r²SCAN+rVV10's density in our DFT code, on VASP's structures and spins, in units of e. They are usually much smaller than formal charges.", "by_the_cell's_charge": {"+3": {"guest": 1.2, "atom_that_it_replaces": 0.94, "nearest_neighbours": [{"element": "S", "count": 4, "mean_charge": -0.68, "in_the_perfect_crystal": -0.94}]}, "+2": {"guest": 0.99, "atom_that_it_replaces": 0.94, "nearest_neighbours": [{"element": "S", "count": 4, "mean_charge": -0.73, "in_the_perfect_crystal": -0.94}]}, "+1": {"guest": 0.93, "atom_that_it_replaces": 0.94, "nearest_neighbours": [{"element": "S", "count": 4, "mean_charge": -0.83, "in_the_perfect_crystal": -0.94}]}, "0": {"guest": 0.63, "atom_that_it_replaces": 0.94, "nearest_neighbours": [{"element": "S", "count": 4, "mean_charge": -0.86, "in_the_perfect_crystal": -0.94}]}}}, "second_code": {"method": "Our DFT code repeated the stable states in r²SCAN+rVV10 as single points on VASP's structures and spins, with its own PAW files and its own energies of the elements. It then searched each for a lower electronic state, with the spin free and the atoms held. The structures, the band edges, any change in a larger supercell and any hydrogen-like estimate are taken from the first calculation, so those aren't checked.", "levels_above_valence_band": {"(+3/+2)": {"VASP_eV": 0.08, "dft_eV": 0.1, "difference_as_percent_of_the_gap": 1.1}, "(+2/+1)": {"VASP_eV": 0.26, "dft_eV": 0.26, "difference_as_percent_of_the_gap": 0.1}, "(+1/0)": {"VASP_eV": 1.87, "dft_eV": 1.88, "difference_as_percent_of_the_gap": 0.2}}, "formation_energy_from_the_elements_in_mid_gap": {"VASP_eV": 2.34, "dft_eV": 2.38, "difference_as_percent": 1.8}, "search_by_charge": {"+3": "It found no state more than 0.05 eV lower.", "+2": "It found no state more than 0.05 eV lower.", "+1": "It found no state more than 0.05 eV lower.", "0": "It found no state more than 0.05 eV lower."}}, "g0w0": {"method": "Our DFT code ran G₀W₀ from r²SCAN, without spin–orbit coupling, on the host's own cell, with a k-mesh of 4×4×3, and on the defect's closed shells, with the supercell's 48 sites and one k-point. A closed shell's quasiparticle gives the level with the atoms held, and our own code corrects that for the cell's size, taking its charge as a point. VASP's energy of the relaxation that follows is added where an electron leaves, and subtracted where one arrives. A level that takes several electrons at once is the mean of its steps. These levels weren't converged in the cell's size or checked against measurements, and a d or f level can depend strongly on the functional from which G₀W₀ starts.", "host's_gap_eV": 2.5, "levels": {"(+3/+2)": {"r²SCAN+rVV10's_level_as_percent_of_HSE06's_gap": 4, "G₀W₀'s_level_above_its_valence_band_eV": 0.38, "as_percent_of_its_gap": 15, "steps": [{"from_charge": 3, "to_charge": 2, "G₀W₀'s_level_with_the_atoms_held_eV": 1.09, "r²SCAN+rVV10's_relaxation_energy_eV": 0.71, "change_in_a_larger_supercell_eV": -0.01}]}, "(+2/+1)": {"r²SCAN+rVV10's_level_as_percent_of_HSE06's_gap": 12, "G₀W₀'s_level_above_its_valence_band_eV": 0.43, "as_percent_of_its_gap": 17, "steps": [{"from_charge": 1, "to_charge": 2, "G₀W₀'s_level_with_the_atoms_held_eV": 0.03, "r²SCAN+rVV10's_relaxation_energy_eV": 0.44, "change_in_a_larger_supercell_eV": -0.04}]}, "(+1/0)": {"r²SCAN+rVV10's_level_as_percent_of_HSE06's_gap": 84, "G₀W₀'s_level_above_its_valence_band_eV": 2.18, "as_percent_of_its_gap": 87, "steps": [{"from_charge": 1, "to_charge": 0, "G₀W₀'s_level_with_the_atoms_held_eV": 3.03, "r²SCAN+rVV10's_relaxation_energy_eV": 0.86, "change_in_a_larger_supercell_eV": 0.01}]}}}}, "HSE06": {"method": {"name": "HSE06 supercell at one k-point, with the atoms relaxed from where r²SCAN+rVV10 left them after a search in PBEsol, and corrected for its size, with r²SCAN+rVV10's changes of energy in a larger supercell of 96 atoms", "program": "Our DFT code, after the semilocal runs in VASP 6.6.1, with our own scripts for the search, the relaxations and the size correction", "known_error": "As it's run here, against 18 measured levels of s and p elements on a site (13 in Si or Ge), this method was 0.08 eV off on average, or 9% of the gap (36% at worst), and mostly too high, where guessing mid-gap is 32% off. That passed our mark. The tests of the method as it's run here weren't blind: the calculation, and our rules for which values count, were refined after results on those cases had been seen, though nothing was fitted to them."}, "values": {"host_band_gap_eV": 2.23, "stable_charges": [3, 2, 1, 0], "transition_levels": [{"charges": "+3/+2", "above_valence_band_eV": 0.32, "below_conduction_band_eV": 1.91}, {"charges": "+2/+1", "above_valence_band_eV": 0.33, "below_conduction_band_eV": 1.89}, {"charges": "+1/0", "above_valence_band_eV": 1.93, "below_conduction_band_eV": 0.3}], "capture_of_a_carrier": {"charge_before": 2, "captures": "electron", "zero_phonon_line_eV": 1.89, "relaxation_energy_eV": 0.56, "mean_phonon_energy_meV": 37, "huang_rhys_factor": 15.0, "classical_barrier_to_nonradiative_capture_eV": 0.79, "emission_peak_if_radiative_eV": 1.33, "emission_width_at_300_K_eV": 0.43}}}, "DD-RSH-CAM": {"method": {"name": "DD-RSH-CAM supercell at one k-point, with the atoms relaxed from where r²SCAN+rVV10 left them after a search in PBEsol, and corrected for its size, with r²SCAN+rVV10's changes of energy in a larger supercell of 96 atoms", "program": "Our DFT code, after the semilocal runs in VASP 6.6.1, with our own scripts for the search, the relaxations and the size correction", "known_error": "As it's run here, against 16 measured levels of s and p elements on a site (13 in Si or Ge), this method was 0.10 eV off on average, or 10% of the gap (42% at worst), and mostly too high, where guessing mid-gap is 31% off. That passed our mark. It gave no value for 2 more. The tests of the method as it's run here weren't blind: the calculation, and our rules for which values count, were refined after results on those cases had been seen, though nothing was fitted to them."}, "values": {"host_band_gap_eV": 2.81, "stable_charges": [3, 1, 0], "further_charges_may_be_stable": true, "transition_levels": [{"charges": "+3/+1", "above_valence_band_eV": 0.78, "below_conduction_band_eV": 2.03}, {"charges": "+1/0", "above_valence_band_eV": 2.31, "below_conduction_band_eV": 0.5}]}}}, "formation_energy_from_the_elements_in_mid_gap": {"about": "The guest comes from its element at 0 K, and any atom that it replaces returns to its own, so no compound limits their chemical potentials. The Fermi level is in the middle of HSE06's gap, and each method has its own lowest charge there. The elements have r²SCAN's structures and magnetic orders in each method, but for weak moments and moves worth under 0.05 eV, and any change that r²SCAN found in a larger supercell is added in each. Unless it's noted otherwise, the r²SCAN and rev-vdW-DF2 values are VASP's, shifted by our DFT code's difference from it on single points in r²SCAN. The HSE06 value comes from the same code and supercells as its levels, with no dispersion forces. The rev-vdW-DF2 value comes from single points in VASP on r²SCAN's structures and spins, at each charge within 0.5 eV of the lowest in r²SCAN. HSE06's and rev-vdW-DF2's formation energies haven't been checked against measurements.", "r²SCAN+rVV10": {"program": "VASP, shifted towards our DFT code", "charge": 1, "energy_eV": 2.38}, "HSE06": {"program": "our DFT code", "charge": 1, "energy_eV": 2.44, "by_charge_with_fermi_level_at_valence_band_top_eV": {"+3": 0.67, "+2": 0.99, "+1": 1.32, "0": 3.25}}, "rev-vdW-DF2": {"program": "VASP, shifted towards our DFT code", "charge": 1, "energy_eV": 1.83}, "agreement": {"on_the_sign": "they agree", "spread_eV": 0.61, "spread_as_percent_of_the_mean_size": 28}}, "explaining_quantities": {"about": "These are for the first supercell, and the charges that came out stable, except those whose energy is only an estimate. Each functional relaxes from the last one's structure, and stops once it's predicted to gain under 8 meV more (16 in r²SCAN, after its first step), so distances may be a few hundredths of an Å off its own minimum, or still the last one's. One k-point can split bonds that should be equal, by as much as 6% for a soft centre in a narrow gap, and so a splitting of that size doesn't show a real distortion. A guest's move off its site may be false too. Orbitals are Kohn–Sham ones at the supercell's one k-point, which misses the band edges, and count from that functional's own valence-band top with no correction for the cell's charge, so they aren't transition levels. The nearest atoms needn't all be bonded.", "host_band_edges_on_r²SCAN+rVV10's_structure_with_the_mean_potentials_aligned": {"r²SCAN+rVV10": {"valence_band_top_eV": 0.0, "conduction_band_bottom_eV": 1.6}, "HSE06": {"valence_band_top_eV": -0.38, "conduction_band_bottom_eV": 1.85}}, "host_static_permittivity_in_r²SCAN_principal_values": [8.5, 8.5, 9.1], "r²SCAN+rVV10": {"moments_and_shares": "within VASP's atomic spheres", "nearest_atoms_of_the_replaced_atom_Å": {"S": [2.53, 2.53, 2.53, 2.54]}, "by_charge": {"+3": {"nearest_atoms_Å": {"S": [2.21, 2.22, 2.22, 2.22]}, "guest_off_its_site_Å": 0.01, "largest_move_of_a_host_atom_Å": 0.32, "the_cell's_moment_μB": 0, "highest_filled_orbital": {"eV": -0.34, "percent_on_the_guest": 0}, "lowest_empty_orbital": {"eV": 0.97, "percent_on_the_guest": 24}}, "+2": {"no_atom_moved_in_this_functional": true, "nearest_atoms_Å": {"S": [2.37, 2.38, 2.38, 2.39]}, "guest_off_its_site_Å": 0.01, "largest_move_of_a_host_atom_Å": 0.16, "the_cell's_moment_μB": 1, "moment_on_the_guest_μB": 0.09, "highest_filled_orbital": {"eV": 0.04, "percent_on_the_guest": 19}, "lowest_empty_orbital": {"eV": 0.58, "percent_on_the_guest": 20}}, "+1": {"no_atom_moved_in_this_functional": true, "nearest_atoms_Å": {"S": [2.46, 2.49, 2.5, 2.51]}, "guest_off_its_site_Å": 0.02, "largest_move_of_a_host_atom_Å": 0.08, "the_cell's_moment_μB": 0, "highest_filled_orbital": {"eV": 0.17, "percent_on_the_guest": 16}, "lowest_empty_orbital": {"eV": 2.37, "percent_on_the_guest": 27}}, "0": {"no_atom_moved_in_this_functional": true, "nearest_atoms_Å": {"S": [2.48, 2.5, 2.5, 3.02]}, "guest_off_its_site_Å": 0.65, "largest_move_of_a_host_atom_Å": 0.16, "the_cell's_moment_μB": 1, "moment_on_the_guest_μB": 0.36, "highest_filled_orbital": {"eV": 1.07, "percent_on_the_guest": 50}, "lowest_empty_orbital": {"eV": 2.22, "percent_on_the_guest": 55}}}}, "HSE06": {"moments_and_shares": "Hirshfeld's and Voronoi's, in our DFT code", "nearest_atoms_of_the_replaced_atom_Å": {"S": [2.53, 2.53, 2.53, 2.54]}, "by_charge": {"+3": {"nearest_atoms_Å": {"S": [2.2, 2.21, 2.21, 2.22]}, "guest_off_its_site_Å": 0.01, "largest_move_of_a_host_atom_Å": 0.33, "the_cell's_moment_μB": 0, "highest_filled_orbital": {"eV": -0.36, "percent_on_the_guest": 0}, "lowest_empty_orbital": {"eV": 1.83, "percent_on_the_guest": 16}}, "+2": {"nearest_atoms_Å": {"S": [2.34, 2.34, 2.35, 2.36]}, "guest_off_its_site_Å": 0.01, "largest_move_of_a_host_atom_Å": 0.19, "the_cell's_moment_μB": 1, "moment_on_the_guest_μB": 0.11, "highest_filled_orbital": {"eV": 0.43, "percent_on_the_guest": 15}, "lowest_empty_orbital": {"eV": 1.4, "percent_on_the_guest": 15}}, "+1": {"nearest_atoms_Å": {"S": [2.44, 2.46, 2.48, 2.49]}, "guest_off_its_site_Å": 0.02, "largest_move_of_a_host_atom_Å": 0.11, "the_cell's_moment_μB": 0, "highest_filled_orbital": {"eV": 0.42, "percent_on_the_guest": 13}, "lowest_empty_orbital": {"eV": 3.05, "percent_on_the_guest": 17}}, "0": {"no_atom_moved_in_this_functional": true, "nearest_atoms_Å": {"S": [2.48, 2.5, 2.5, 3.02]}, "guest_off_its_site_Å": 0.65, "largest_move_of_a_host_atom_Å": 0.16, "the_cell's_moment_μB": 1, "moment_on_the_guest_μB": 0.63, "highest_filled_orbital": {"eV": 1.08, "percent_on_the_guest": 48}, "lowest_empty_orbital": {"eV": 2.83, "percent_on_the_guest": 52}}}}, "DD-RSH-CAM": {"moments_and_shares": "Hirshfeld's and Voronoi's, in our DFT code", "nearest_atoms_of_the_replaced_atom_Å": {"S": [2.53, 2.53, 2.53, 2.54]}, "by_charge": {"+3": {"nearest_atoms_Å": {"S": [2.19, 2.19, 2.19, 2.2]}, "guest_off_its_site_Å": 0.01, "largest_move_of_a_host_atom_Å": 0.34, "the_cell's_moment_μB": 0, "highest_filled_orbital": {"eV": -0.37, "percent_on_the_guest": 0}, "lowest_empty_orbital": {"eV": 2.58, "percent_on_the_guest": 16}}, "+1": {"nearest_atoms_Å": {"S": [2.43, 2.45, 2.47, 2.48]}, "guest_off_its_site_Å": 0.02, "largest_move_of_a_host_atom_Å": 0.13, "the_cell's_moment_μB": 0, "highest_filled_orbital": {"eV": 0.61, "percent_on_the_guest": 13}, "lowest_empty_orbital": {"eV": 3.69, "percent_on_the_guest": 15}}, "0": {"nearest_atoms_Å": {"S": [2.46, 2.48, 2.48, 3.04]}, "guest_off_its_site_Å": 0.66, "largest_move_of_a_host_atom_Å": 0.16, "the_cell's_moment_μB": 1, "moment_on_the_guest_μB": 0.64, "highest_filled_orbital": {"eV": 1.14, "percent_on_the_guest": 48}, "lowest_empty_orbital": {"eV": 3.47, "percent_on_the_guest": 52}}}}}, "structure": {"host": {"relaxed_in": "r²SCAN+rVV10", "relaxed_by": "our DFT code", "cell": {"a": 4.144, "c": 6.736}, "sites": [["Cd", "2b", "1/3", "2/3", 0], ["S", "2b", "1/3", "2/3", 0.3768]], "starting_structure": "a measured one from the Crystallography Open Database"}, "defect_in_r²SCAN+rVV10": {"supercell_vectors_Å": [[8.287, 0.0, -6.736], [-4.144, 7.177, -6.736], [4.144, 7.177, 6.736]], "the_16_nearest_atoms_from_the_guest_by_charge_Å": {"+3": [["S", -1.81, -1.03, -0.72], ["S", 1.8, -1.07, -0.73], ["S", 0.01, 2.09, -0.72], ["S", 0.01, 0.02, 2.22], ["Cd", -2.14, -1.25, 3.34], ["Cd", 2.19, -1.22, 3.34], ["Cd", -0.01, 2.51, 3.34], ["Cd", -2.04, -1.15, -3.47], ["Cd", 2.04, -1.18, -3.46], ["Cd", 0.03, 2.36, -3.47], ["Cd", 4.2, 0.07, 0.01], ["Cd", 2.17, 3.6, 0.09], ["Cd", -2.18, 3.61, 0.01], ["Cd", 2.03, -3.7, 0.09], ["Cd", -4.23, 0.09, 0.09], ["Cd", -2.05, -3.71, 0.01]], "+2": [["S", -1.95, -1.11, -0.77], ["S", 1.94, -1.13, -0.78], ["S", 0.01, 2.25, -0.78], ["S", 0.02, 0.01, 2.39], ["Cd", -2.11, -1.23, 3.35], ["Cd", -2.04, -1.16, -3.43], ["Cd", 0.0, 2.47, 3.35], ["Cd", 2.16, -1.21, 3.35], ["Cd", 2.06, -1.18, -3.43], ["Cd", 0.03, 2.38, -3.43], ["Cd", 4.18, 0.05, 0.01], ["Cd", -2.13, 3.6, 0.0], ["Cd", 2.14, 3.6, 0.06], ["Cd", -4.19, 0.06, 0.05], ["Cd", 2.05, -3.66, 0.06], ["Cd", -2.05, -3.66, 0.0]], "+1": [["S", 0.04, 0.01, 2.46], ["S", 2.05, -1.17, -0.78], ["S", 0.03, 2.37, -0.8], ["S", -2.06, -1.19, -0.8], ["Cd", -2.09, -1.21, 3.33], ["Cd", -2.05, -1.17, -3.37], ["Cd", 2.08, -1.18, -3.36], ["Cd", 0.02, 2.46, 3.34], ["Cd", 0.05, 2.4, -3.38], ["Cd", 2.16, -1.2, 3.34], ["Cd", -2.1, 3.61, -0.02], ["Cd", 2.08, -3.64, 0.02], ["Cd", -2.07, -3.64, -0.01], ["Cd", -4.19, 0.02, 0.02], ["S", 0.02, 0.02, -4.19], ["Cd", 4.2, 0.04, 0.0]], "0": [["S", 0.52, 2.17, -1.09], ["S", 0.56, -0.28, 2.42], ["S", -1.65, -1.53, -1.1], ["S", 2.47, -1.42, -0.98], ["Cd", -1.58, 3.32, -0.21], ["Cd", -3.68, -0.29, -0.21], ["Cd", -1.56, -1.47, 3.19], ["Cd", 0.53, 2.15, 3.19], ["Cd", -1.53, -3.91, -0.21], ["Cd", 2.64, 3.28, -0.22], ["Cd", -1.52, -1.48, -3.65], ["Cd", 0.55, 2.09, -3.65], ["S", -3.62, -0.29, 2.33], ["S", -3.63, 2.1, -1.05], ["S", -1.53, 3.31, 2.32], ["Cd", 2.67, -1.5, 3.16]]}}}, "notes": {"on all the methods": ["Charges from +3 to −1 were calculated, in a supercell of 48 atoms whose images lie 10.7 Å apart. There, at one mean-value k-point, away from Γ, VASP relaxed 64 defect structures with PBEsol, and then, with r²SCAN+rVV10, the best at each charge that the defect held. A relaxation stops, often at its first step in the second functional, once it is predicted to gain under 4 meV more in the first or 8 meV in the second (16 after its first step), and that gain is counted. One that runs out of steps may have up to 50 meV left. The size correction (after Kumagai and Oba) uses a static permittivity of 8.5 to 9.1 by axis. Of the structures in PBEsol, 36 began from random distortions, at charges of +3, +2, +1, 0 and −1. Where PBEsol left other forms near the best there, the lowest few were relaxed in r²SCAN+rVV10 too. Last, six in PBEsol began from the best structure of a nearby charge. That stage, with its finds carried to nearby charges, lowered the first supercell's own state by 0.07 eV at −1.", "Only the nearest neighbours are listed, so longer bonds may be left out.", "Every value leaves out spin–orbit coupling, which in r²SCAN+rVV10 hardly changes the host's gap.", "The host was relaxed with its symmetry kept. On a coarser k-mesh that both codes took, VASP's gap with the supercell's PAW files differs from our DFT code's in HSE06 by −0.007 eV (−0.3%), and in DD-RSH-CAM by +0.011 eV (+0.4%).", "DD-RSH-CAM's share of exact exchange comes from the electronic permittivity in r²SCAN, and wasn't made self-consistent. Fitted to the screening in the random-phase approximation on r²SCAN's bands, its inverse range is 1.25 Å⁻¹.", "The search can still miss a lower structure. In 91 settled defects of a random sample, twelve further random starting structures at each charge that they held lowered the least energy at some Fermi level by over 0.1 eV in 11, in r²SCAN's first supercell. The median of those falls was 0.4 eV (17% of the gap), and the largest 1.9 eV. Counting unstable charges too, 27 of 424 states fell by over 0.1 eV. This record's values include no such further random structures.", "At a charge of −1, the stage with random starts replaced the search's earlier state, for a gain of under 0.5 eV. That earlier state didn't go on to any larger supercell or hybrid, where it could be the lower. ", "To scale any error here, 0.1 eV is 4.5% of this crystal's gap in HSE06. The tests and other runs of ours that the methods' notes cite mostly used earlier builds of the programs."], "on r²SCAN+rVV10": ["Aligned by the mean electrostatic potential, HSE06's valence-band top lies 0.38 eV below r²SCAN+rVV10's, and its conduction-band bottom 0.26 eV above r²SCAN+rVV10's, whose gap is 1.60 eV with the supercell's settings. Unless it is said below, a deep level stays put while those edges move, so its depth changes by that edge's shift.", "With r²SCAN+rVV10, VASP also relaxed the states that are stable or nearly so in a larger supercell, of 96 atoms whose images lie 13.5 Å apart, and corrected them likewise. That changed their energies by +0.04 eV at +3, +0.03 eV at +2, −0.01 eV at +1, 0.00 eV at 0 and +0.01 eV at −1. The results include those changes, while the structures and the relaxation that follows a capture are the first cell's. Any other charge takes the change of the nearest one that was repeated. Counting from the valence-band top, the first cell alone gave (+3/+2) at 0.09 eV; (+2/+1) at 0.30 eV; (+1/0) at 1.86 eV.", "No negative state was found to be stable in the gap (though the crossing (0/−1) lies only 0.20 eV inside the conduction band).", "At a charge of +3, it has 4 S at 2.22 Å, where Cd had 4 S at 2.53 Å. At a charge of +2, with one unpaired electron and 88% of the atoms' spin on four S and one As, it has 4 S at 2.38 Å, where Cd had 4 S at 2.53 Å. At a charge of +1, it has 4 S at 2.46 to 2.51 Å, where Cd had 4 S at 2.53 Å. At a charge of 0, with one unpaired electron and 67% of the atoms' spin on one As, it has 4 S at 2.48 to 3.02 Å, where Cd had 4 S at 2.53 Å, and lies 0.6 Å off the site.", "At a charge of −1 it or the atoms near it can rearrange, but the best such structure that was found misses being stable by 0.20 eV where it comes nearest: it has 3 S at 2.48 to 2.57 Å and 1 Cd at 2.83 Å, where Cd had 4 S at 2.53 Å (of which 1 S is now 3.29 Å away), and lies 0.9 Å off the site.", "At a charge of 0 the defect can capture a hole from the valence-band top, which frees 1.87 eV. The atoms then move, by 6.4 amu^½ Å in mass-weighted distance, and give 0.92 eV to phonons, so the emission peaks at 0.95 eV. Of that relaxation, 0.11 eV is the correction for the cell's size, mostly for the ions' polarisation beyond it. The motion and its forces are only those within the cell. By the forces that set off that motion, the phonons' mean energy is 18 meV, and so the Huang–Rhys factor is 51. That makes the band 0.30 eV wide at half its height in the cold, and 0.52 eV at 300 K. The two states' parabolas cross 0.25 eV up, which is the classical barrier to capture without light. Any error in HSE06's gap passes into these energies. Stiff modes rule the phonons' mean energy, so the Huang–Rhys factor is a lower bound. In our tests of an earlier version of this method in GaN, emission peaks were 0.15 to 0.9 eV too low, or 4 to 26% of its gap.", "That near the valence-band top, and at so high a charge, (+3/+2) and (+2/+1) may not lie in the gap at all, given the error of the correction for the cell's size.", "With the Fermi level less than 0.12 eV above the valence-band top its energy is below zero, so it would form until it had pushed the Fermi level back.", "The size correction reaches 1.8 eV in the first supercell, so the energy at a charge of +3 is less sure. The level (+3/+2) lies inside r²SCAN's own valence band, and would leave the gap if it moved with that edge to HSE06's. The level (+2/+1) lies inside r²SCAN's own valence band, and would leave the gap if it moved with that edge to HSE06's. The charge +2 is stable by only 0.09 eV, which is within this method's error, so it may not be stable at all.", "The chemical potentials rest on energies at 0 K in r²SCAN+rVV10, by our DFT code, of the elements, the host and any competing phases, each relaxed within its symmetry and searched for lower magnetic states in small cells. Those phases were picked from lists of known and predicted crystals by earlier calculations and learned potentials' estimates, so one may have been missed. Unmeasured cells that seem to be only the host with a little of the guest weren't counted.", "The formation energy depends only on the difference between the two chemical potentials, and other pairs may give the same.", "The potentials depend on a compound that is made of molecules, and is counted as a solid at 0 K. If it's a gas in a real growth, the defect's cost could differ by an eV or more."], "on HSE06": ["Our DFT code then relaxed the perfect cell and five of the defect's structures in HSE06, on the same lattice but without dispersion forces. The perfect cell's atoms hardly moved. The valence-band top and the gap of 2.23 eV are HSE06's by our DFT code for the crystal's own cell, whose atoms were relaxed likewise, but on a k-mesh and with its symmetry kept. That hardly changed the gap.", "At each structure's end our DFT code searched for a lower electronic state, with the net spin free. The atoms were held in that search, so it can miss a state that is lower only once they have moved. For the states that count it found none more than 0.03 eV lower.", "With r²SCAN+rVV10, VASP also relaxed the states that are stable or nearly so in a larger supercell, of 96 atoms whose images lie 13.5 Å apart, and corrected them likewise. That changed their energies by +0.04 eV at +3, +0.03 eV at +2, −0.01 eV at +1, 0.00 eV at 0 and +0.01 eV at −1. HSE06 wasn't run in that cell, and its energies at those charges are given the same changes. Any other charge takes the change of the nearest one that was repeated.", "As the Fermi level rises through the gap, the defect's charge goes from +3 to +2, then +1, then 0. (+3/+2) lies 0.32 eV above the valence-band top and 1.91 eV below the conduction-band bottom. (+2/+1) lies 0.33 eV above the valence-band top and 1.89 eV below the conduction-band bottom. (+1/0) lies 1.93 eV above the valence-band top and 0.30 eV below the conduction-band bottom. No negative state was found to be stable in the gap (though the crossing (0/−1) lies only 0.26 eV inside the conduction band).", "Counting from the valence-band top, the study from r²SCAN+rVV10's energies, in the same gap, has (+3/+2) at 0.08 eV; (+2/+1) at 0.26 eV; (+1/0) at 1.87 eV.", "At a charge of +3, it has 4 S at 2.21 Å, where Cd had 4 S at 2.53 Å. At a charge of +2, with one unpaired electron and 82% of the atoms' spin on four S and one As, it has 4 S at 2.35 Å, where Cd had 4 S at 2.53 Å. At a charge of +1, it has 4 S at 2.44 to 2.49 Å, where Cd had 4 S at 2.53 Å. At a charge of 0, with one unpaired electron and 63% of the atoms' spin on one As, it has 4 S at 2.48 to 3.02 Å, where Cd had 4 S at 2.53 Å, and lies 0.6 Å off the site.", "At a charge of −1 it can rearrange, but the best such structure that was found misses being stable by 0.26 eV where it comes nearest: it has 3 S at 2.48 to 2.57 Å and 1 Cd at 2.83 Å, where Cd had 4 S at 2.53 Å (of which 1 S is now 3.37 Å away), and lies 0.9 Å off the site.", "The defect's own relaxation in HSE06 gained 0.02 eV at +3, 0.02 eV at +2, 0.01 eV at +1, 0.00 eV at 0 and 0.01 eV at −1.", "At a charge of +2 the defect can capture an electron from the conduction-band bottom, which frees 1.89 eV. The atoms then move, by 2.4 amu^½ Å in mass-weighted distance, and give 0.56 eV to phonons, so the emission peaks at 1.33 eV. Of that relaxation, 0.11 eV is the correction for the cell's size, mostly for the ions' polarisation beyond it. The motion and its forces are only those within the cell. By the forces that set off that motion, the phonons' mean energy is 37 meV, and so the Huang–Rhys factor is 15. That makes the band 0.34 eV wide at half its height in the cold, and 0.43 eV at 300 K. The two states' parabolas cross 0.79 eV up, which is the classical barrier to capture without light. Any error in HSE06's gap passes into these energies. Stiff modes rule the phonons' mean energy, so the Huang–Rhys factor is a lower bound. This hybrid's light, as it's calculated here, wasn't checked against measurement.", "The charge +2 is stable by only 0.01 eV, which is within this method's error, so it may not be stable at all."], "on DD-RSH-CAM": ["Our DFT code then relaxed the perfect cell and five of the defect's structures in DD-RSH-CAM, on the same lattice but without dispersion forces. The perfect cell's atoms hardly moved. The valence-band top and the gap of 2.81 eV are DD-RSH-CAM's by our DFT code for the crystal's own cell, whose atoms were relaxed likewise, but on a k-mesh and with its symmetry kept. That hardly changed the gap. DD-RSH-CAM's share of exact exchange falls from 100% at short range to 18% at long range, which is the inverse of the crystal's electronic permittivity, and is half way between at 0.4 Å.", "At each structure's end our DFT code searched for a lower electronic state, with the net spin free. The atoms were held in that search, so it can miss a state that is lower only once they have moved. For the states that count it found none more than 0.03 eV lower.", "With r²SCAN+rVV10, VASP also relaxed the states that are stable or nearly so in a larger supercell, of 96 atoms whose images lie 13.5 Å apart, and corrected them likewise. That changed their energies by +0.04 eV at +3, +0.03 eV at +2, −0.01 eV at +1, 0.00 eV at 0 and +0.01 eV at −1. DD-RSH-CAM wasn't run in that cell, and its energies at those charges are given the same changes. Any other charge takes the change of the nearest one that was repeated.", "As the Fermi level rises through the gap, the defect's charge goes from +3 to +1, then 0. (+3/+1) lies 0.78 eV above the valence-band top and 2.03 eV below the conduction-band bottom. It takes more than one electron at once, but there the charge +2 lies 0.00 eV higher, so near that a negative U isn't shown. (+1/0) lies 2.31 eV above the valence-band top and 0.50 eV below the conduction-band bottom. No negative state was found to be stable in the gap (though the crossing (0/−1) lies only 0.09 eV inside the conduction band).", "Counting from the valence-band top, the study from r²SCAN+rVV10's energies, in HSE06's gap of 2.2 eV, has (+3/+2) at 0.08 eV; (+2/+1) at 0.26 eV; (+1/0) at 1.87 eV. That puts (+3/+2) 2.15 eV, (+2/+1) 1.97 eV and (+1/0) 0.36 eV below HSE06's conduction-band bottom.", "At a charge of +3, it has 4 S at 2.19 Å, where Cd had 4 S at 2.53 Å. At a charge of +1, it has 4 S at 2.43 to 2.48 Å, where Cd had 4 S at 2.53 Å. At a charge of 0, with one unpaired electron and 64% of the atoms' spin on one As, it has 3 S at 2.47 Å, where Cd had 4 S at 2.53 Å (of which 1 S is now 3.04 Å away), and lies 0.7 Å off the site.", "At a charge of −1 it can rearrange, but the best such structure that was found misses being stable by 0.09 eV where it comes nearest: it has 3 S at 2.47 to 2.56 Å and 1 Cd at 2.84 Å, where Cd had 4 S at 2.53 Å (of which 1 S is now 3.36 Å away), and lies 0.9 Å off the site.", "The defect's own relaxation in DD-RSH-CAM gained 0.02 eV at +3, 0.04 eV at +2, 0.01 eV at +1, 0.00 eV at 0 and 0.01 eV at −1.", "The following capture's numbers are only for information, and aren't settled, since one of its two states isn't counted as stable. At a charge of +3 the defect can capture an electron from the conduction-band bottom, which frees 2.03 eV. The atoms then move, by 2.9 amu^½ Å in mass-weighted distance, and give 0.77 eV to phonons, so the emission peaks at 1.26 eV. Of that relaxation, 0.08 eV is the correction for the cell's size, mostly for the ions' polarisation beyond it. The motion and its forces are only those within the cell. By the forces that set off that motion, the phonons' mean energy is 39 meV, and so the Huang–Rhys factor is 20. That makes the band 0.41 eV wide at half its height in the cold, and 0.51 eV at 300 K. The two states' parabolas cross 0.52 eV up, which is the classical barrier to capture without light. Any error in DD-RSH-CAM's gap passes into these energies. This capture is at the level (+3/+2), 0.78 eV above the valence-band top and 2.03 eV below the conduction-band bottom. That isn't among the levels above, since the state at a charge of +2 misses being stable by 0.00 eV where it comes nearest. In that state, with one unpaired electron and 83% of the atoms' spin on four S and one As, it has 4 S at 2.33 Å, where Cd had 4 S at 2.53 Å."]}, "run_times": ["HSE06 single point, with a search for lower states, in our DFT code, 2 runs (48 atoms): 81 to 164 s each on 8 vCPUs (AMD EPYC, Intel Xeon).", "HSE06 relaxation, with a search for lower states, in our DFT code, 6 runs (48 atoms): 53 to 968 s each on 8 vCPUs (AMD EPYC, Intel Xeon).", "HSE06 band edges of the host in our DFT code (4 atoms): 5 s on 16 vCPUs (AMD EPYC).", "HSE06 relaxation of the host's own cell in our DFT code (4 atoms): 7 s on 8 vCPUs (AMD EPYC).", "DD-RSH-CAM single point, with a search for lower states, in our DFT code, 2 runs (48 atoms): 169 to 345 s each on 8 vCPUs (AMD EPYC, Intel Xeon).", "DD-RSH-CAM relaxation, with a search for lower states, in our DFT code, 6 runs (48 atoms): 79 to 668 s each on 8 vCPUs (AMD EPYC, Intel Xeon).", "DD-RSH-CAM band edges of the host in our DFT code (4 atoms): 6 s on 16 vCPUs (AMD EPYC).", "DD-RSH-CAM relaxation of the host's own cell in our DFT code (4 atoms): 24 s on 8 vCPUs (Intel Xeon).", "HSE06 single point of a reference in our DFT code, 2 runs (2 atoms): 17 to 28 s each on 8 vCPUs (AMD EPYC).", "r²SCAN+rVV10 single point, with a search for lower states, in our DFT code, 5 runs (48 atoms): 30 to 244 s each on 8 vCPUs (AMD EPYC, Intel Xeon).", "r²SCAN+rVV10 single point of a reference in our DFT code, 2 runs (2 atoms): 4 to 8 s each on 8 vCPUs (AMD EPYC, Intel Xeon).", "G₀W₀ of the host in our DFT code (4 atoms): 8 s on 16 vCPUs (AMD EPYC).", "G₀W₀ of a doped supercell in our DFT code, 2 runs (48 atoms): 149 to 166 s each on 16 vCPUs (AMD EPYC)."]}